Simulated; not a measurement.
{"formula": "Y4InAsTe2", "space_group": "P2/m", "property": "electric field gradients and quadrupole couplings", "method": {"name": "r²SCAN+rVV10", "program": "dft", "known_error": "In our tests on 74 crystals, 83 quadrupole couplings of various elements lay typically 10% from the measured ones, and within 25% four times in five, though small ones can be far off."}, "notes": ["The gradients are for atoms at rest. Vzz is the tensor's principal value of largest size. A coupling is the size of eQVzz/h, for the isotope's tabulated quadrupole moment Q (Stone, IAEA, INDC(NDS)-0833, 2021). A site's number counts its element's sites in the structure's order.", "Spin–orbit coupling is left out, which can move the gradients at and beside In and Te. In our tests it moved some heavy elements' by next to nothing, and Bi's in Bi₂Se₃ by over half."], "caution": "Some of these results are doubtful; see the notes after them.", "values": {"sites": {"Y1": {"Vzz_1e21_V_per_m2": -1.73, "asymmetry": 0.19}, "Y2": {"Vzz_1e21_V_per_m2": 1.86, "asymmetry": 0.04}, "In": {"Vzz_1e21_V_per_m2": 11.5, "asymmetry": 0.19, "isotope": "115In", "quadrupole_coupling_size_MHz": 215, "highest_NQR_line_MHz": 35.7}, "As": {"Vzz_1e21_V_per_m2": 2.01, "asymmetry": 0.12, "Vzz_axis": "at 61° to its shortest bond (to Y)", "isotope": "75As", "quadrupole_coupling_size_MHz": 15.1, "highest_NQR_line_MHz": 7.58}, "Te1": {"Vzz_1e21_V_per_m2": 4.69, "asymmetry": 0.11}, "Te2": {"Vzz_1e21_V_per_m2": 3.57, "asymmetry": 0.94}}}, "structure": {"cell": {"a": 7.493, "b": 4.203, "c": 7.538, "beta": 108.53}, "sites": [["Y", "2m", 0.2642, 0, 0.7764], ["Y", "2n", 0.252, 0.5, 0.2355], ["In", "1a", 0, 0, 0], ["As", "1e", 0.5, 0.5, 0], ["Te", "1f", 0, 0.5, 0.5], ["Te", "1g", 0.5, 0, 0.5]], "relaxed_in": "r²SCAN+rVV10", "starting_structure": "a calculated one from the Alexandria database"}, "ground_state": {"method": "r²SCAN+rVV10", "program": "dft", "energy_above_hull_meV_per_atom": 71, "magnetic_order": "none"}, "notes_on_the_results": {"notes": ["By Löwdin's projections, As's p orbital along the axis of Vzz holds 1.37 electrons, and the two across it 1.36 each on average. These counts move charge from anions to cations, so they compare only between sites with like neighbours, and to about 0.03 electron. In our tests an imbalance of under 0.2 electron followed the gradient poorly.", "At Y1, Y2, In, Te1 and Te2, a coarser mesh of k-points may change the gradient by up to a quarter, or by 0.04 × 10²¹ V/m² where it is small.", "Where the asymmetry is near 1, Vzz's sign and axis say little."]}, "run_times": {"this_property": ["r²SCAN+rVV10 single point with electric field gradients, 2 runs (8 atoms): 20 s (864 k-points) and 36 s (1,760 k-points) on 16 vCPUs (AMD EPYC).", "r²SCAN+rVV10 single point (8 atoms, 384 k-points): 15 s on 16 vCPUs (AMD EPYC).", "Together these used 19 vCPU-minutes."]}}